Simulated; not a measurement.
{"formula": "CdZn2Te3", "space_group": "Cc", "property": "point defect", "of": {"defect": "interstitial H"}, "method": {"name": "HSE06 supercell at one k-point, with the atoms held where r²SCAN+rVV10 left them after a search in PBEsol, and corrected for its size", "program": "VASP 6.6.1, with our DFT code for the band gap and the permittivities, and pydefect 0.10.1 for the correction", "known_error": "Hydrogen's levels were 0.09 eV from measured ones on average in eight semiconductors."}, "notes": ["Charges from +1 to −1 were calculated, in a supercell of 48 atoms whose images lie 11.6 Å apart. There, at one mean-value k-point, away from Γ, VASP relaxed ten defect structures with PBEsol, and then, with r²SCAN+rVV10, the best at each charge that the defect held. A relaxation stops, often at its first step in the second functional, once it is predicted to gain under 4 meV more in the first or 8 meV in the second, and that gain is counted. One that runs out of steps may have up to 50 meV left. The size correction (after Kumagai and Oba) uses a static permittivity of 10.4 to 10.5 by axis.", "Only its likeliest places were calculated, so a lower one may have been missed. Only the nearest neighbours are listed, so longer bonds may be left out.", "The remaining notes are on the crystal's structure and ground state.", "The gap in r²SCAN+rVV10 is typically 20 to 30% too narrow, by our tests.", "With spin–orbit coupling a gap in r²SCAN+rVV10 is usually too narrow, so it needn't be nearer the real one than the gap without."], "values": {"host_band_gap_eV": 2.01, "stable_charges": [1, -1], "transition_levels": [{"charges": "+1/-1", "above_valence_band_eV": 1.15, "below_conduction_band_eV": 0.86}]}, "structure": {"cell": {"a": 7.614, "b": 13.23, "c": 7.596, "beta": 109.18}, "sites": [["Cd", "4a", 0, 0.086, 0], ["Zn", "4a", 0.0006, 0.4169, 0.0019], ["Zn", "4a", 0.0008, 0.2542, 0.5026], ["Te", "4a", 0.1092, 0.4183, 0.3699], ["Te", "4a", 0.133, 0.2598, 0.8716], ["Te", "4a", 0.1357, 0.0927, 0.3904]], "relaxed_in": "r²SCAN+rVV10", "starting_structure": "a calculated one from the Alexandria database"}, "ground_state": {"method": "r²SCAN+rVV10", "program": "our DFT code", "energy_above_hull_meV_per_atom": 5, "magnetic_order": "none"}, "notes_on_the_results": {"notes": ["VASP then ran HSE06 on four of the defect's structures and on the perfect cell, with the atoms held. Those are the states that were stable in r²SCAN or might become so, and the hybrid hasn't tested any other charge. The valence-band top is the perfect cell's highest level, moved by r²SCAN's step from its k-point to the true top, and the gap of 2.0 eV is HSE06's by our DFT code. These values leave out spin–orbit coupling, which narrows the ground state's gap by 0.27 eV.", "As the Fermi level rises through the gap, the defect's charge goes from +1 to −1. (+1/−1) lies 1.15 eV above the valence-band top and 0.86 eV below the conduction-band bottom. It takes more than one electron at once (negative U), and there the charge 0 lies 0.55 eV higher.", "Counting from the valence-band top, the study from r²SCAN+rVV10's energies, in the same gap, has (+1/−1) at 1.03 eV.", "At a charge of +1, it has 1 Te at 1.71 Å and 1 Zn at 1.96 Å. At a charge of −1, it has 1 Zn at 1.58 Å, and one Zn atom has moved 1.2 Å towards it."]}, "run_times": {"this_property": ["Our DFT code, r²SCAN single point, 2 runs (12 atoms): 14 s (3×3×3 k-mesh) and 1.9 min (5×5×5 k-mesh) on 4 vCPUs.", "Our DFT code, r²SCAN single point with band energies (12 atoms, 3×3×3 k-mesh, bands at 72 k-points): 14 s on 16 vCPUs (AMD EPYC).", "Our DFT code, r²SCAN single point with band energies (12 atoms, 3×3×3 k-mesh, bands at 5 k-points): 17 s on 4 vCPUs (Intel Xeon Platinum 8488C).", "Our DFT code, HSE06 single point (12 atoms, 3×3×3 k-mesh): 80 s on 16 vCPUs (Intel Xeon).", "Our DFT code, r²SCAN single point with band energies (12 atoms, 4×4×4 k-mesh, bands at 4 k-points): 27 s on 4 vCPUs (Intel Xeon Platinum 8488C).", "Our DFT code, r²SCAN DFPT Γ-point phonons, permittivity and Born charges with their ground state (12 atoms, 36 k-points, 135-point k-mesh for the density and further k-points of its own for the field's response): 2.5 min on 16 vCPUs (AMD EPYC).", "pydefect, finite-size charge corrections, 18 runs: 2 to 3 s each on 4 vCPUs (AMD EPYC), summing to 39 s.", "Its runs, timed or not, include those on the perfect crystal, and the semilocal search for the defect's structures."]}}